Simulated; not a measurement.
{"formula": "Pd6Cu3In", "space_group": "P2_1/m", "property": "Bader charges", "method": {"name": "r²SCAN, with Bader's analysis of the density", "program": "our DFT code", "known_error": "In our tests on over 100 crystals, our DFT code's and VASP's mean charges of an element differed by 0.01 e in the median, and by about 0.3 e at most, in perchlorates, where our DFT code's match a calculation with all the electrons."}, "notes": ["Sites are numbered by element in the order of the structure's list, and are given only where an element's atoms differ by 0.05 e or more.", "A Bader charge is not an oxidation state: in a salt it's usually smaller, and in an alloy it also counts how the atoms share the space.", "Our own script averages the atoms' charges, and gives any maximum of the density on a bond between two like atoms of a non-metal or metalloid to those atoms.", "Electrons between the atoms, as in an electride, count as an atom's unless the density has a maximum there."], "values": {"mean_charges_e": {"Pd": -0.26, "Cu": 0.25, "In": 0.81}, "charges_of_unlike_sites_e": {"Pd1": -0.22, "Pd2": -0.35, "Pd3": -0.17, "Pd4": -0.23, "Pd5": -0.32, "Pd6": -0.26}, "mean_basin_volumes_Å3": {"Pd": 16.0, "Cu": 11.2, "In": 14.5}}, "structure": {"cell": {"a": 7.612, "b": 4.266, "c": 9.121, "beta": 103.45}, "sites": [["Pd", "2e", 0.0406, 0.25, 0.3969], ["Pd", "2e", 0.2393, 0.25, 0.9791], ["Pd", "2e", 0.3436, 0.25, 0.2907], ["Pd", "2e", 0.4373, 0.25, 0.5876], ["Pd", "2e", 0.6707, 0.25, 0.2091], ["Pd", "2e", 0.8769, 0.25, 0.8032], ["Cu", "2e", 0.1479, 0.25, 0.684], ["Cu", "2e", 0.7541, 0.25, 0.5104], ["Cu", "2e", 0.9582, 0.25, 0.0985], ["In", "2e", 0.5614, 0.25, 0.886]], "relaxed_in": "r²SCAN", "starting_structure": "a calculated one from the Alexandria database"}, "ground_state": {"method": "r²SCAN", "program": "our DFT code", "energy_above_hull_meV_per_atom": 38, "magnetic_order": "none"}, "run_times": {"this_property": ["Our DFT code, r²SCAN single point with Bader charges (20 atoms, 320 k-points): 62 s on 16 vCPUs (Intel Xeon)."]}}